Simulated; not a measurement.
{"step": "MoCp(CO)2(NO)* → MoCp(CO)(NO)* + CO*", "covered_by": "H*, 8 in the cell, or 4.6 a nm²", "abbreviations": {"Cp": "cyclopentadienyl, C5H5"}, "face": "Mo(110)", "about": "Part of a network of reactions for the thermal atomic layer deposition of Mo on itself. The slab was cut from the crystal at rev-vdW-DF2's lattice (a = 3.149 Å), and is 6.7 Å thick, with its lowest 50% of atoms held. In rev-vdW-DF2's tests of this slab with Cl, CO and an adatom, a finer k-mesh than the energies' moved an energy of adsorption by up to 0.03 eV (1.5%), a wider cell (where the site was the same) by 0.02 eV (0.8%), and more held layers by 0.02 eV (0.9%), where the percentages are of those energies' mean size. ", "method": "Plane-wave PAW DFT in our DFT code. rev-vdW-DF2 made the structures and vibrations, from starts that learned potentials proposed, and r²SCAN+rVV10, optB88-vdW and RPBE are single points on those structures. optB88-vdW is close kin to rev-vdW-DF2, so their agreement shows little. RPBE has no dispersion, so it binds large fragments too weakly, to the slab and to each other. A star marks what is adsorbed. Energies are electronic, with no zero-point energy unless they say so. PET-MAD ran with D3 dispersion. The slab is Mo100, with its lowest 50 atoms held, in a cell of 1.75 nm² by 25 Å, with a dipole correction. Its k-mesh is 2×2 shifted for structures and 3×3 for energies, which are extrapolated from a Gaussian smearing of 0.2 eV. Each energy had a search for lower electronic states. rev-vdW-DF2's also tested for a magnet, and the other methods have spin only where it found one. In a bond or a structure the slab's atoms are marked (s) and the layer's (l), and z is from the slab's highest atom under the layer alone. Atoms count as bonded within 1.22 times the sum of their covalent radii plus 0.1 Å, and hollows of different stacking aren't told apart. Wavenumbers are with the slab held still, so by the reduced mass the stretch of a bond to one of its atoms is too low, by up to about half where that atom is much the lighter. The layer is held still too, so the stretch of a heavy atom's bond to one of its light atoms can be several times too low. The layer's copies are spectators, and whatever the equation names is added to them. Every structure has that same count, which stay whole on the slab but are arranged anew, and its energy is taken against the layer alone, as its own search arranged it, which needn't be the lowest way. What is added can squeeze the spectators into the rest of a small cell, which can cost more than on a wide face at this coverage. Only a metal atom that is added, bare or in a complex, may bond to spectators, and not if one of its ligands is their like. Any other bond to one counts as another species, and so as another step. Whether such a layer would form, or last at a process's temperature, isn't tested here. Each reactant and product is at its lowest found, in a cell of its own with the whole layer. But MoCp(CO)2(NO)* was sought by landing the free molecule, so a lower form may lie behind a barrier. A path may pass through such a form, and the values still count from the given one.", "the_layer_alone_in_rev-vdW-DF2": {"copies_by_their_bonds": {"H to 3 Mo": 8}}, "search": "The learned potential PET-MAD began 18 scans and 40 guesses with the bonds half made, tried tops in 64 further arrangements of the spectators, and refined the lowest. DFT tried 4 of its lowest paths, and a lower one may exist. Moves between sites, of the spectators too, are taken to be faster than the step.", "known_errors": ["Against 15 barriers of small molecules on Ru, Rh, Ir and NiAl, derived from measurements (three are those of functionals that match molecular beams, one of them RPBE), the mean absolute error was 0.41 eV (46% of the mean size) in rev-vdW-DF2, 0.50 (55%) in r²SCAN+rVV10, 0.35 (39%) in optB88-vdW and 0.16 (18%) in RPBE. On average rev-vdW-DF2 put the 7 from the gas 0.56 eV (77%) too low, the 5 splittings on the surface 0.29 eV (31%) too low and the 3 recombinations 0.28 eV (22%) too high. In rev-vdW-DF2, 29 differences between them of over 0.2 eV (0.87 on average) were 58% off, and 86% had the right sign. So rev-vdW-DF2 missed our pass mark (0.2 eV and 25%, with differences under 50% off and 85% right in sign). RPBE met it. Trends between faces are barely tested. No measured case had a halogen, a precursor or a large ligand, or was on Mo or a silicide.", "In all 26 whole reactions that were checked against tabulated enthalpies (of metal halides, carbonyls and RuO₄), all four methods put the way from the gaseous precursor to the film too far uphill, by a mean 1.6 to 1.9 eV a molecule (47% to 57% of the mean size). Their spread doesn't show this error, and how it's shared among the steps is unknown.", "That check is of clean faces. Among spectators only two values were checked, water's binding among O on Ru and CO's barrier to burning among O on Rh (with 0.44 of a layer, against the measured 0.5), and the mean absolute error was 0.18 eV (20% of the mean size) in rev-vdW-DF2, 0.33 (37%) in r²SCAN+rVV10, 0.18 (21%) in optB88-vdW and 0.27 (30%) in RPBE. These are too few for a pass.", "A lower arrangement may exist. A fragment that is no step's reactant has seldom had such a start.", "Of 161 random states and tops on covered faces, a search twice as long from another seed found one lower by over 0.1 eV for 29 (18%), by 1.12 eV at most, and only a higher one for 25. It found one for 1 of the 2 that had none.", "In 14 random cases with no spin in the narrower cells, VASP's r²SCAN+rVV10 gave the saddles' heights over their two ends within 0.008 eV of this program's on average (1.0% of their mean size), and 0.04 eV at worst."], "outcome": "The top is a saddle that was converged on DFT's forces, with a negative curvature along its mode. DFT relaxations from its two sides gave the structures before and after it. Those could stop at 0.05 eV/Å, so either may be a shelf and no true minimum.", "top_above_the_reactants_eV": {"covered": {"rev-vdW-DF2": 0.57, "r²SCAN+rVV10": 0.55, "optB88-vdW": 0.53, "RPBE": 0.51, "range": "0.06 eV, 11% of their mean size (0.04 eV without RPBE)"}, "clean": {"rev-vdW-DF2": 0.55, "r²SCAN+rVV10": 0.54, "optB88-vdW": 0.53, "RPBE": 0.59}}, "top_above_the_free_molecule_eV": {"covered": {"rev-vdW-DF2": -5.52, "r²SCAN+rVV10": -6.18, "optB88-vdW": -5.36, "RPBE": -2.91, "range": "3.27 eV, 65% of their mean size (0.82 eV without RPBE)", "signs": "agree"}, "clean": {"rev-vdW-DF2": -5.59, "r²SCAN+rVV10": -6.23, "optB88-vdW": -5.42, "RPBE": -2.91}}, "rise_of_the_top_from_the_clean_face_eV": {"rev-vdW-DF2": 0.07, "r²SCAN+rVV10": 0.05, "optB88-vdW": 0.06, "RPBE": 0.0, "range": "0.07 eV, of values near zero (0.02 eV without RPBE)", "signs": "too near zero to tell"}, "entrance": "PET-MAD pressed the molecule through the layer onto the slab and lifted it off in several ways, and DFT relaxed only the highest point of the lowest one or two, with the height of its centre held and springs that keep its bonds from stretching far, which can raise it. A point whose layer then moved by over 0.8 Å is passed over, so the easiest way in may be lower. It lay 3.6 Å from the slab, and at -0.38 eV against the free molecule in rev-vdW-DF2. So no clear barrier over the gas was seen, but the potential may hide one further in.", "rates": {"about": "By transition-state theory, at kT/h over the highest in free energy of the top and the two sides, with no tunnelling, diffusion or count of equivalent paths. Where two fragments meet, a constant is per site, and is to be multiplied by both coverages. The adsorbate's atoms vibrate harmonically on a rigid slab, with imaginary modes and those under 50 cm⁻¹ raised to that, which understates the entropy of what is loosely bound. They leave out the layer's own vibrations and the entropy of its arrangements. The products apart have no energy here, so no rise to them is counted.", "°C": [200, 300, 400], "forward": {"rev-vdW-DF2_zero_point_change_to_the_top_eV": -0.03, "rev-vdW-DF2_prefactor_over_the_top_at_300_°C_per_s": "1.2e+13", "log10_rate_constant_per_s": {"rev-vdW-DF2": [7.3, 8.4, 9.1], "r²SCAN+rVV10": [7.5, 8.5, 9.2], "optB88-vdW": [7.7, 8.7, 9.4], "RPBE": [7.9, 8.8, 9.5], "range": [0.6, 0.4, 0.4], "range_without_RPBE": [0.4, 0.3, 0.3]}}, "from_the_gas": {"about": "Of an ideal gas that is trapped at every collision, and then either leaves or takes this step, on 15 sites a nm². It assumes a free way to where the path begins, which may be a ready hole in the layer, so the real chance may be orders of magnitude lower.", "collisions_per_site_and_s_at_10_Pa": [5100.0, 4700.0, 4300.0], "log10_chance_per_collision_if_the_way_in_is_free": {"rev-vdW-DF2": [0.0, 0.0, 0.0], "r²SCAN+rVV10": [0.0, 0.0, 0.0], "optB88-vdW": [0.0, 0.0, 0.0], "RPBE": [0.0, 0.0, 0.0], "range": [0.0, 0.0, 0.0], "range_without_RPBE": [0.0, 0.0, 0.0]}}}, "in_rev-vdW-DF2": {"apart": {"MoCp(CO)2(NO)*": "Mo to 3 Mo; C to 3 Mo (×2); O to 1 Mo; O to 2 Mo (×2); N to 3 Mo"}, "along_the_path": {"before": {"eV_against_the_top_on_the_structures_mesh": -0.28, "parting_Mo1–C14_Å": 2.1, "bonded": "Mo to 4 Mo; C to 3 Mo (×2); O to 1 Mo (×2); N to 3 Mo; O to 2 Mo"}, "top": {"eV_against_the_top_on_the_structures_mesh": 0.0, "parting_Mo1–C14_Å": 2.54, "bonded": "Mo to 4 Mo; C to 3 Mo (×2); O to 1 Mo (×2); N to 3 Mo; O to 2 Mo"}, "after": {"eV_against_the_top_on_the_structures_mesh": -0.29, "parting_Mo1–C14_Å": 3.46, "bonded": "Mo to 4 Mo; C to 3 Mo (×2); O to 2 Mo (×2); N to 3 Mo"}}, "at_the_top": {"bonds_to_the_slab_Å": {"Mo1–Mo(s)": [2.62, 2.93, 3.11, 3.16], "C12–Mo(s)": [2.12, 2.25, 2.39], "O13–Mo(s)": [2.13], "C14–Mo(s)": [2.01, 2.33, 2.69], "O15–Mo(s)": [2.44], "N16–Mo(s)": [2.01, 2.15, 2.44], "O17–Mo(s)": [2.09, 2.33]}, "own_bonds_Å": {"Mo1–C2": 2.32, "Mo1–C4": 2.34, "C2–C4": 1.43, "Mo1–C6": 2.36, "C4–C6": 1.42, "Mo1–C8": 2.34, "C6–C8": 1.43, "Mo1–C10": 2.32, "C2–C10": 1.42, "C8–C10": 1.43, "Mo1–C12": 2.08, "C12–O13": 1.35, "Mo1–C14": 2.54, "C14–O15": 1.23, "Mo1–N16": 2.09, "N16–O17": 1.45}, "bader_charge_e": -2.64, "bader_charges_e": {"Mo1": 1.17, "C2": -0.12, "C4": -0.12, "C6": -0.11, "C8": -0.13, "C10": -0.12, "C12": -0.21, "O13": -1.07, "C14": 0.23, "O15": -1.13, "N16": -0.78, "O17": -0.69}, "work_function_eV": {"the_layer_alone": 4.85, "with_it": 4.36}, "wavenumbers_cm-1": "33i 55 64 73 124 135 142 153 199 229 255 306 317 329 339 348 356 362 380 410 455 483 536 577 588 589 727 808 818 821 827 836 899 908 993 1003 1045 1052 1073 1107 1246 1343 1353 1408 1418 1520 3135 3140 3151 3153 3162", "to_the_nearest_spectators_Å": ["O17–H(l) 2.67", "O17–H(l) 3.24", "O13–H(l) 3.51"], "structure_Å": "Mo1 0.00 0.00 2.18; C2 0.02 -1.15 4.19; H3 -0.09 -2.23 4.18; C4 1.27 -0.45 4.09; H5 2.25 -0.91 4.01; C6 0.99 0.94 4.10; H7 1.72 1.74 4.03; C8 -0.43 1.11 4.19; H9 -0.96 2.06 4.19; C10 -1.02 -0.19 4.25; H11 -2.09 -0.40 4.28; C12 0.74 -1.80 1.46; O13 1.10 -3.04 1.86; C14 0.47 2.42 1.60; O15 0.23 3.38 2.33; N16 -1.90 0.13 1.30; O17 -3.30 0.03 1.67; Mo(s) -1.51 1.60 -0.02; Mo(s) -0.79 -1.14 -0.04; Mo(s) 1.23 1.50 -0.02; Mo(s) 2.03 -1.01 -0.03; Mo(s) 0.18 -3.64 0.03; Mo(s) 0.18 4.09 0.00; Mo(s) -3.47 -1.19 -0.01; Mo(s) -4.32 1.43 0.11; H(l) -5.86 0.55 1.13; H(l) -3.97 3.15 1.11; H(l) 4.19 -4.54 1.16"}}, "doubts": ["Some of these results are doubtful; see the notes after them."], "notes_on_the_results": {"doubts": ["In rev-vdW-DF2 2 of 4 starts of MoCp(CO)2(NO)* on the clean face didn't stay as they were. The lowest of those became MoCpN(CO)2* + O*, 3.82 eV below the given state, which may be short-lived.", "On PET-MAD 39 of 112 starts of MoCp(CO)2(NO)* on the clean face broke up, so it may split as it lands. Its state is only the lowest that stayed whole."]}, "run_times": ["a search for a fragment's layers with the learned potential PET-MAD (142 atoms): 2,122 s on 16 vCPUs (AMD EPYC).", "anneals by molecular dynamics, and relaxations with a learned potential, and not DFT (108 atoms): 107 s on one shared H100.", "relaxations with a learned potential, and not DFT (108 atoms): 2 s on one shared H100.", "rev-vdW-DF2 relaxation of a slab in our DFT code, 4 runs (108 atoms): 71 to 119 s each on 16 vCPUs (AMD EPYC).", "rev-vdW-DF2 single point on a slab in our DFT code, with a search for lower electronic states, 3 runs (108 to 125 atoms): 48 to 750 s each on 16 vCPUs (AMD EPYC).", "a search for a fragment's poses with the learned potential PET-MAD (117 atoms): 1,291 s on 16 vCPUs (AMD EPYC).", "a search for a step's saddles with the learned potential PET-MAD, 2 runs (117 to 125 atoms): 1,773 to 2,091 s each on 16 vCPUs (AMD EPYC).", "a search for a fragment's poses among spectators with the learned potential PET-MAD (125 atoms): 1,042 s on 16 vCPUs (AMD EPYC).", "rev-vdW-DF2 search for a saddle and its ends in our DFT code, with the learned potential PET-MAD choosing the steps (125 atoms): 2,887 s on 16 vCPUs (Intel Xeon).", "a run of our DFT code that needed more memory (108 atoms): 444 s on 16 vCPUs (AMD EPYC).", "rev-vdW-DF2 single point on a slab in our DFT code, with a search for lower electronic states (108 atoms): 205 s on 32 vCPUs (AMD EPYC).", "r²SCAN+rVV10 single point on a slab in our DFT code, with a search for lower electronic states, 2 runs (108 to 125 atoms): 216 to 343 s each on 16 vCPUs (AMD EPYC).", "optB88-vdW single point on a slab in our DFT code, with a search for lower electronic states, 2 runs (108 to 125 atoms): 85 to 133 s each on 16 vCPUs (AMD EPYC).", "RPBE single point on a slab in our DFT code, with a search for lower electronic states, 2 runs (108 to 125 atoms): 67 to 114 s each on 16 vCPUs (AMD EPYC).", "rev-vdW-DF2 force constants of an adsorbate by finite differences in our DFT code, 3 runs (125 atoms): 1,227 to 2,001 s each on 16 vCPUs (AMD EPYC, Intel Xeon)."]}